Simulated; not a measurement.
{"formula": "TaPtGa", "space_group": "F-43m", "property": "Bader charges", "method": {"name": "r²SCAN, with Bader's analysis of the density", "program": "our DFT code", "known_error": "In our tests on over 100 crystals, our DFT code's and VASP's mean charges of an element differed by 0.01 e in the median, and by about 0.3 e at most, in perchlorates, where our DFT code's match a calculation with all the electrons."}, "notes": ["A Bader charge is not an oxidation state: in a salt it's usually smaller, and in an alloy it also counts how the atoms share the space.", "Our own script averages the atoms' charges, and gives any maximum of the density on a bond between two like atoms of a non-metal or metalloid to those atoms.", "The values leave out spin–orbit coupling.", "The remaining notes are on the crystal's structure and ground state.", "In an intermetallic compound, boride, carbide or silicide of a transition metal, the gap in r²SCAN can be too wide as well as too narrow.", "With spin–orbit coupling a gap in r²SCAN is usually too narrow, so it needn't be nearer the real one than the gap without."], "values": {"mean_charges_e": {"Ta": 1.63, "Pt": -1.94, "Ga": 0.31}, "mean_basin_volumes_Å3": {"Ta": 14.8, "Pt": 24.7, "Ga": 15.0}}, "structure": {"cell": {"a": 6.018}, "sites": [["Ta", "4a", 0, 0, 0], ["Pt", "4c", 0.25, 0.25, 0.25], ["Ga", "4b", 0.5, 0.5, 0.5]], "relaxed_in": "r²SCAN", "starting_structure": "a calculated one from the Open Quantum Materials Database"}, "ground_state": {"method": "r²SCAN", "program": "our DFT code", "energy_above_hull_meV_per_atom": 0, "magnetic_order": "none"}, "run_times": {"this_property": ["Our DFT code, r²SCAN single point with Bader charges (3 atoms, 9×9×9 k-mesh): 8 s on 4 vCPUs (AMD EPYC)."]}}